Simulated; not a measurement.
{"material": "amorphous SiO₂/largely crystalline HfO₂ with an oxide layer of Nb, at 10.9×10¹⁴ cations/cm²", "family": "thinner and thicker dipole layers between amorphous silica and largely crystalline hafnia", "design": {"dopant": "Nb", "codopant": null, "share": 50, "cations": 12}, "added_cations_1e14_per_cm2": {"Nb": 10.88}, "method": "Learned potentials made this structure. NEP89 quenched the two films, and PET-MAD relaxed them, and then, with every mass set to 25 u, melted the middle of the stack at 5000 K, held it at 3200 K for 4.5 ps, cooled it to 1400 K in 9 ps and then to 100 K, and relaxed it. r²SCAN at 500 eV (PAW, Γ point, dipole correction) then relaxed it for up to 12 steps, towards 0.12 eV/Å. Atoms tagged 0 stayed where the potentials put them, and those tagged 2 moved as one body. The undoped stacks' and crystalline oxides' values were calculated beforehand in the DFT code, with the same PAW files. A threshold shift is the vacuum step of a blank, which is the same stack with a layer of HfO₂, less this stack's. The blank's layer has as many cations as this one. What HSE06 adds to the blank is taken from a blank with eight. No cell was tested for whether bonds still join the silica to the hafnia.", "check_against_measurements": "At this dose the method failed its check. With La, Al and Y, mean shifts from the blank were 0.37 V off, where predicting no shift gives 0.29, though the three came out in the measured order. From the stack with no layer, which wasn't the check's zero, they were 0.20 V off. The measured values were interpolated or scaled from other doses, and the other elements and quantities are unchecked at this one. No measured shift was compared for Nb.", "limits": "There is no silicon channel, gate metal or fixed charge, and the layer was put at the interface by hand. The potentials have no explicit long-range electrostatics. PET-MAD's energies favour large dipoles more than r²SCAN's do, so it probably exaggerates differences between layers. The slab's free faces can set its gap. The melt's height is fixed by an assumed volume for each oxide, which the added thickness mostly repeats.", "note": "This is one small glass. Its step scatters from glass to glass by 0.6 to 1.2 V, depending on the layer, so only the mean of many is a prediction. A state's shares are as the DFT code divides it among the atoms, and another division would give other shares.", "zero_of_the_shifts": "The blank only adds HfO₂ to HfO₂, which should shift nothing, yet its vacuum step lies 0.41 ± 0.05 V from that of the stack with no layer, for an unknown cause. So the zero of these shifts is unsure by about that much, and those from the blank were mostly more negative than the measured ones.", "threshold_shift_of_all_cells_V": {"mean": -0.447, "standard_error": 0.063, "cells": 127, "mean_from_the_stack_with_no_layer": -0.03}, "r2SCAN": {"vacuum_step_hafnia_less_silica_eV": -0.236, "slab_gap_eV": 2.306, "highest_filled_state_shares": {"Si": 0.0, "O": 0.96, "Hf": 0.04, "Nb": 0.0}, "lowest_empty_state_shares": {"Si": 0.02, "O": 0.3, "Hf": 0.0, "Nb": 0.68}, "threshold_shift_V": -1.677, "largest_force_left_eV_per_angstrom": 0.102, "dopants": {"Nb": {"effective_coordination_number": 4.99, "oxygen_bond_angstrom": 1.935, "share_of_its_oxygens_on_Si": 0.26, "share_of_its_oxygens_on_Hf": 0.46}}, "Si_O_Si_bridges": 40, "oxygens_on_one_Si": 16, "O_O_bonds": 0}, "structure_from_the_learned_potentials": {"cell_angstrom": [10.5, 10.5, 31.0], "elements": "Si O Si O O O O O O Si O O O O Si Si O Si O Si O O O O Si O Si Si O O Si O O Si Si Si O O O Si O Si O O O Si Si Si Si O O O O O O O O O O O Si Si O O Si O O Si O O O O O O O Hf Hf O O Hf O O O Hf O O Hf O Hf O O Hf O Hf O O Hf Hf O O Hf O O Hf O O O O Hf Hf Hf O O O O O Hf O Hf O O O O O O O O Hf Hf O O O Hf Hf Hf O O O O O O Hf Hf O Nb O Nb O Nb O Nb O O O O O Nb O O O O O O O O O Nb O Nb O O Nb Nb O O O Nb Nb O O O O O Nb O O", "tags": "000101000011010100011110011110011111011001010010000110010001110111100011112121111121212121212111112212112121222211122122222112111221221212221222111111111111111111111111111111111111111111", "positions_angstrom": [[9.522, 5.212, 6.292], [1.116, 10.161, 7.502], [8.882, 2.516, 6.285], [2.401, 9.145, 11.415], [2.77, 6.05, 5.46], [7.249, 5.513, 11.625], [8.828, 3.955, 5.508], [6.67, 3.954, 8.858], [2.35, 8.626, 5.577], [1.227, 9.735, 5.913], [0.343, 8.073, 12.574], [9.863, 5.265, 12.146], [7.623, 1.512, 6.018], [4.325, 8.484, 9.747], [9.323, 7.994, 6.232], [3.428, 4.487, 9.027], [2.025, 3.406, 5.197], [4.542, 7.228, 8.743], [2.175, 1.933, 7.248], [3.504, 9.709, 10.4], [6.591, 10.079, 13.144], [0.602, 1.731, 9.356], [10.31, 2.609, 11.799], [5.944, 7.46, 7.924], [6.15, 8.318, 6.544], [4.702, 10.325, 11.431], [8.678, 6.291, 11.735], [9.972, 7.856, 9.375], [2.864, 0.3, 9.384], [8.635, 5.38, 7.66], [1.447, 2.0, 5.79], [7.104, 9.702, 10.493], [5.943, 2.094, 10.787], [5.849, 3.426, 20.607], [10.171, 3.845, 12.856], [9.874, 2.384, 10.252], [1.71, 0.561, 5.07], [4.232, 3.126, 9.216], [8.158, 10.332, 18.009], [3.375, 7.465, 6.028], [9.518, 6.581, 5.449], [7.38, 10.115, 14.617], [7.717, 8.217, 6.124], [4.37, 5.778, 9.388], [3.365, 7.484, 7.653], [2.111, 4.739, 6.173], [1.485, 7.812, 11.495], [8.258, 4.146, 8.635], [6.875, 0.624, 7.184], [3.033, 4.495, 7.469], [9.944, 7.774, 7.738], [10.481, 1.066, 17.659], [1.264, 4.093, 13.251], [5.924, 9.937, 6.636], [8.842, 2.826, 7.883], [9.631, 9.384, 9.799], [4.935, 7.755, 5.573], [0.576, 4.932, 6.672], [10.242, 9.147, 5.543], [0.952, 7.532, 9.974], [8.348, 10.336, 9.645], [5.762, 2.662, 9.294], [5.98, 1.523, 8.177], [8.956, 6.91, 10.24], [6.127, 9.412, 11.743], [9.218, 3.88, 9.933], [6.131, 2.859, 13.322], [1.67, 0.915, 8.4], [10.326, 1.927, 5.913], [8.086, 10.448, 8.029], [2.299, 4.473, 10.228], [2.304, 6.508, 12.01], [6.436, 9.473, 21.472], [9.473, 8.965, 20.408], [1.388, 4.691, 25.926], [10.156, 7.007, 21.473], [8.393, 6.136, 24.396], [9.017, 1.09, 21.924], [3.149, 1.363, 20.104], [9.055, 2.934, 21.052], [0.579, 8.694, 17.781], [1.377, 6.1, 22.173], [6.636, 2.301, 23.92], [0.061, 10.286, 21.695], [1.381, 2.248, 25.863], [1.569, 0.913, 22.314], [3.136, 3.544, 25.502], [1.864, 3.512, 21.67], [6.638, 3.55, 25.506], [7.451, 1.218, 14.78], [4.891, 9.942, 25.922], [6.773, 8.494, 17.739], [10.134, 7.543, 23.905], [1.297, 4.75, 20.265], [2.749, 2.317, 16.674], [5.798, 10.043, 18.68], [4.955, 10.391, 20.557], [2.95, 7.457, 21.762], [6.641, 10.27, 24.109], [8.393, 9.948, 25.92], [6.53, 7.57, 21.658], [3.141, 5.014, 24.11], [8.677, 7.91, 18.098], [4.638, 6.202, 18.943], [10.137, 10.27, 24.099], [1.089, 8.531, 21.852], [3.135, 2.293, 23.914], [8.311, 2.331, 19.237], [4.891, 0.885, 24.4], [10.14, 8.797, 25.488], [1.388, 0.882, 24.388], [10.129, 2.297, 23.908], [7.896, 2.641, 16.736], [2.207, 3.814, 18.6], [7.248, 3.599, 21.371], [8.389, 2.255, 25.872], [4.891, 6.133, 24.399], [9.918, 4.794, 21.169], [3.142, 8.796, 25.492], [6.651, 7.549, 23.914], [3.144, 7.542, 23.91], [3.142, 10.266, 24.102], [4.885, 4.694, 25.93], [3.7, 8.913, 20.701], [5.796, 1.922, 19.852], [1.39, 7.5, 25.858], [4.611, 0.886, 22.286], [9.607, 2.969, 17.707], [6.824, 1.352, 18.195], [8.4, 7.505, 25.871], [6.64, 5.021, 24.117], [9.524, 6.888, 15.704], [8.388, 0.889, 24.394], [1.39, 6.128, 24.392], [1.793, 1.702, 18.607], [4.883, 2.251, 25.876], [0.661, 0.262, 19.832], [4.896, 7.501, 25.869], [8.39, 4.699, 25.927], [10.139, 5.015, 24.106], [4.845, 6.65, 22.214], [6.646, 8.798, 25.498], [10.136, 3.545, 25.498], [1.391, 9.942, 25.913], [5.117, 5.487, 15.757], [3.476, 7.729, 17.778], [2.665, 4.658, 12.096], [5.936, 6.706, 17.071], [4.922, 1.811, 12.445], [6.748, 9.28, 15.837], [7.326, 3.122, 14.857], [0.261, 6.554, 19.54], [8.291, 6.736, 22.13], [6.161, 7.427, 19.596], [8.68, 1.285, 10.254], [5.813, 3.707, 15.905], [2.375, 8.718, 16.763], [3.288, 4.759, 15.092], [4.119, 1.208, 14.132], [3.458, 2.776, 12.026], [9.058, 3.528, 14.009], [3.024, 6.099, 20.17], [3.636, 9.49, 15.571], [0.204, 2.953, 19.562], [5.773, 7.876, 11.974], [8.457, 7.28, 13.017], [5.952, 6.178, 12.901], [0.519, 3.599, 16.392], [3.154, 2.213, 21.87], [8.938, 9.606, 14.469], [5.63, 4.589, 19.52], [2.217, 4.394, 16.629], [9.965, 8.05, 14.309], [6.785, 5.211, 14.368], [1.11, 8.425, 15.196], [9.218, 5.001, 17.904], [3.803, 0.879, 15.97], [10.038, 6.581, 17.65], [1.331, 6.107, 16.981], [5.368, 1.244, 16.764], [4.911, 6.832, 14.431], [4.519, 5.113, 12.362], [3.99, 5.136, 17.364], [9.88, 9.813, 18.67], [4.562, 3.467, 21.595], [2.58, 0.008, 17.542]]}, "structure_after_r2SCAN": {"cell_angstrom": [10.5, 10.5, 31.0], "elements": "Si O Si O O O O O O Si O O O O Si Si O Si O Si O O O O Si O Si Si O O Si O O Si Si Si O O O Si O Si O O O Si Si Si Si O O O O O O O O O O O Si Si O O Si O O Si O O O O O O O Hf Hf O O Hf O O O Hf O O Hf O Hf O O Hf O Hf O O Hf Hf O O Hf O O Hf O O O O Hf Hf Hf O O O O O Hf O Hf O O O O O O O O Hf Hf O O O Hf Hf Hf O O O O O O Hf Hf O Nb O Nb O Nb O Nb O O O O O Nb O O O O O O O O O Nb O Nb O O Nb Nb O O O Nb Nb O O O O O Nb O O", "tags": "000101000011010100011110011110011111011001010010000110010001110111100011112121111121212121212111112212112121222211122122222112111221221212221222111111111111111111111111111111111111111111", "positions_angstrom": [[9.522, 5.212, 6.292], [1.116, 10.161, 7.502], [8.882, 2.516, 6.285], [2.379, 9.242, 11.393], [2.77, 6.05, 5.46], [7.346, 5.459, 11.423], [8.828, 3.955, 5.508], [6.67, 3.954, 8.858], [2.35, 8.626, 5.577], [1.227, 9.735, 5.913], [0.246, 8.024, 12.317], [9.969, 5.344, 12.073], [7.623, 1.512, 6.018], [4.278, 8.478, 9.734], [9.323, 7.994, 6.232], [3.449, 4.495, 9.026], [2.025, 3.406, 5.197], [4.542, 7.228, 8.743], [2.175, 1.933, 7.248], [3.503, 9.74, 10.365], [6.578, 10.228, 13.0], [0.634, 1.756, 9.345], [10.433, 2.688, 11.773], [5.944, 7.46, 7.924], [6.15, 8.318, 6.544], [4.72, 10.384, 11.314], [8.741, 6.288, 11.606], [10.054, 7.903, 9.342], [2.887, 0.322, 9.337], [8.635, 5.38, 7.66], [1.447, 2.0, 5.79], [7.146, 9.756, 10.405], [6.032, 2.114, 10.76], [6.023, 3.668, 20.327], [10.331, 3.95, 12.802], [9.932, 2.425, 10.256], [1.71, 0.561, 5.07], [4.238, 3.121, 9.206], [8.302, 10.545, 17.782], [3.375, 7.465, 6.028], [9.518, 6.581, 5.449], [7.48, 10.274, 14.401], [7.717, 8.217, 6.124], [4.43, 5.765, 9.347], [3.365, 7.484, 7.653], [2.111, 4.739, 6.173], [1.538, 7.859, 11.395], [8.258, 4.146, 8.635], [6.875, 0.624, 7.184], [3.033, 4.495, 7.469], [9.944, 7.774, 7.738], [10.634, 1.288, 17.376], [1.399, 4.22, 13.229], [5.924, 9.937, 6.636], [8.842, 2.826, 7.883], [9.709, 9.428, 9.772], [4.935, 7.755, 5.573], [0.576, 4.932, 6.672], [10.242, 9.147, 5.543], [1.065, 7.584, 9.856], [8.42, 10.377, 9.626], [5.77, 2.669, 9.281], [5.98, 1.523, 8.177], [9.045, 6.93, 10.143], [6.14, 9.505, 11.624], [9.255, 3.897, 9.908], [6.092, 2.977, 13.318], [1.67, 0.915, 8.4], [10.326, 1.927, 5.913], [8.086, 10.448, 8.029], [2.363, 4.561, 10.253], [2.415, 6.636, 11.974], [6.624, 9.77, 21.168], [9.627, 9.222, 20.109], [1.534, 5.002, 25.622], [10.31, 7.268, 21.166], [8.54, 6.447, 24.091], [9.19, 1.36, 21.616], [3.323, 1.625, 19.8], [9.217, 3.2, 20.767], [0.717, 8.892, 17.48], [1.53, 6.374, 21.869], [6.783, 2.611, 23.616], [0.222, 10.545, 21.413], [1.528, 2.558, 25.559], [1.718, 1.198, 21.998], [3.283, 3.854, 25.198], [2.037, 3.795, 21.389], [6.784, 3.861, 25.202], [7.621, 1.365, 14.535], [5.038, 10.252, 25.618], [6.946, 8.723, 17.545], [10.281, 7.854, 23.6], [1.483, 5.012, 19.984], [2.906, 2.486, 16.431], [5.934, 10.296, 18.401], [5.118, 10.659, 20.282], [3.106, 7.726, 21.472], [6.788, 10.581, 23.805], [8.54, 10.259, 25.616], [6.697, 7.875, 21.421], [3.288, 5.325, 23.806], [8.867, 8.117, 17.795], [4.841, 6.439, 18.742], [10.284, 10.58, 23.794], [1.244, 8.797, 21.545], [3.282, 2.604, 23.61], [8.469, 2.574, 18.969], [5.038, 1.195, 24.096], [10.287, 9.108, 25.184], [1.535, 1.192, 24.083], [10.276, 2.608, 23.604], [8.115, 2.731, 16.492], [2.408, 4.055, 18.317], [7.416, 3.842, 21.105], [8.536, 2.566, 25.568], [5.038, 6.443, 24.095], [10.087, 5.062, 20.84], [3.289, 9.106, 25.188], [6.798, 7.859, 23.609], [3.291, 7.852, 23.606], [3.289, 10.577, 23.798], [5.032, 5.004, 25.626], [3.863, 9.181, 20.419], [5.96, 2.172, 19.569], [1.537, 7.811, 25.554], [4.772, 1.176, 21.987], [9.785, 3.192, 17.467], [6.966, 1.586, 17.92], [8.547, 7.815, 25.566], [6.786, 5.332, 23.812], [9.632, 6.938, 15.436], [8.535, 1.199, 24.09], [1.536, 6.438, 24.087], [1.964, 1.916, 18.342], [5.03, 2.561, 25.572], [0.827, 0.491, 19.538], [5.042, 7.812, 25.564], [8.537, 5.009, 25.623], [10.286, 5.325, 23.802], [5.005, 6.935, 21.911], [6.792, 9.109, 25.194], [10.283, 3.855, 25.194], [1.538, 10.252, 25.609], [5.364, 5.661, 15.613], [3.702, 7.985, 17.634], [2.847, 4.796, 12.106], [6.15, 6.905, 16.879], [4.97, 1.893, 12.386], [6.86, 9.465, 15.637], [7.46, 3.268, 14.71], [0.462, 6.813, 19.229], [8.453, 7.016, 21.832], [6.346, 7.698, 19.353], [8.755, 1.31, 10.269], [6.084, 3.917, 15.934], [2.519, 8.776, 16.555], [3.545, 4.897, 14.854], [4.07, 1.197, 13.938], [3.546, 2.898, 11.946], [9.213, 3.655, 13.95], [3.197, 6.333, 19.901], [3.711, 9.54, 15.345], [0.401, 3.18, 19.269], [5.827, 7.96, 11.805], [8.321, 7.278, 12.838], [6.194, 6.317, 12.745], [0.709, 3.886, 16.171], [3.31, 2.479, 21.583], [8.995, 9.713, 14.16], [5.847, 4.821, 19.222], [2.416, 4.619, 16.391], [10.049, 8.165, 14.106], [6.962, 5.272, 14.214], [1.139, 8.624, 14.888], [9.383, 5.218, 17.688], [3.894, 0.962, 15.802], [10.218, 6.79, 17.378], [1.57, 6.433, 16.654], [5.513, 1.406, 16.44], [5.2, 7.002, 14.276], [4.684, 5.252, 12.251], [4.136, 5.427, 17.136], [10.047, 10.05, 18.38], [4.716, 3.737, 21.283], [2.705, 0.146, 17.29]]}, "run_times": ["melt and quench of 2 cells with the learned potential PET-MAD, 64 runs (186 atoms): 3,165 to 6,610 s each on 4 vCPUs (AMD EPYC, Intel Xeon).", "r²SCAN relaxation, 128 runs (186 atoms): 113 to 1,153 s each on 16 vCPUs (AMD EPYC, Intel Xeon).", "HSE06 single point, 4 runs (186 atoms): 591 to 1,228 s each on 16 vCPUs (AMD EPYC, Intel Xeon)."]}